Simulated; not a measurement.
{"step": "CH3NC* → CH3N* + C*", "face": "Mo(321)", "about": "Part of a network of reactions for the thermal atomic layer deposition of Mo on itself. The slab was cut from the crystal at rev-vdW-DF2's lattice (a = 3.149 Å), and is 8.2 Å thick, with its lowest 45% of atoms held. It has narrow (110) terraces, between close-packed steps. In rev-vdW-DF2's tests of this slab with Cl, CO and an adatom, a finer k-mesh than the energies' moved an energy of adsorption by up to 0.02 eV (0.9%), a wider cell (where the site was the same) by 0.010 eV (0.5%), and more held layers by 0.007 eV (0.4%), where the percentages are of those energies' mean size.", "method": "Plane-wave PAW DFT in our DFT code. rev-vdW-DF2 made the structures and vibrations, from starts that learned potentials proposed, and r²SCAN+rVV10, optB88-vdW and RPBE are single points on those structures. optB88-vdW is close kin to rev-vdW-DF2, so their agreement shows little, and RPBE has no dispersion, so it binds large fragments too weakly. A star marks what is adsorbed. Each fragment is alone in its cell on a clean face, where a film that grows is crowded and rough. Energies are electronic, with no zero-point energy unless they say so. The slab is Mo66, with its lowest 30 atoms held, in a cell of 1.11 nm² by 25 Å, with a dipole correction. Its k-mesh is 2×2 shifted for structures and 3×3 for energies, which are extrapolated from a Gaussian smearing of 0.2 eV. Each energy had a search for lower electronic states. rev-vdW-DF2's also tested for a magnet, and the other methods have spin only where it found one. Wavenumbers are with the slab held still, so by the reduced mass the stretch of a bond to one of its atoms is too low, by up to about half where that atom is much the lighter. Reactants and products are each at their lowest found, and apart, from runs that aren't among those timed here. Atoms count as bonded within 1.22 times the sum of their covalent radii plus 0.1 Å, and hollows of different stacking aren't told apart.", "search": "The learned potential PET-MAD began 18 scans and 40 guesses with the bonds half made, and refined the lowest, which it also tried at 24 other places. Another learned potential climbed from 32 copies of the lowest tops. DFT tried 2 of the lowest paths, and a lower one may exist. Moves between sites and conformers are taken to be faster than the step. One calculator jumped between all these structures, which is the likely cause of any warning on its trajectory's energy.", "known_errors": ["Against 15 barriers of small molecules on Ru, Rh, Ir and NiAl, derived from measurements (three are those of functionals that match molecular beams, one of them RPBE), the mean absolute error was 0.41 eV (46% of the mean size) in rev-vdW-DF2, 0.50 (55%) in r²SCAN+rVV10, 0.35 (39%) in optB88-vdW and 0.16 (18%) in RPBE. On average rev-vdW-DF2 put the 7 from the gas 0.56 eV (77%) too low, the 5 splittings on the surface 0.29 eV (31%) too low and the 3 recombinations 0.28 eV (22%) too high. In rev-vdW-DF2, 29 differences between them of over 0.2 eV (0.87 on average) were 58% off, and 86% had the right sign. So rev-vdW-DF2 missed our pass mark (0.2 eV and 25%, with differences under 50% off and 85% right in sign). RPBE met it. Trends between faces are barely tested. No measured case had a halogen, a precursor or a large ligand, or was on Mo or a silicide.", "A random 162 steps were searched again on PET-MAD alone, about three times as hard and from another seed. In rev-vdW-DF2 its top was over 0.1 eV lower (about 14% of a typical barrier) in 24, and that much higher in 11. Only 10 of the lower ones were converged saddles that lead to the products, and those were at most 0.5 eV lower.", "As a test of the program alone, VASP made r²SCAN+rVV10 single points on the same structures for 1099 steps of smaller fragments without spin. Its barriers differed from our DFT code's by a mean 0.004 eV (0.6% of their mean size), and by at most 0.03."], "outcome": "The top is a saddle that was converged on DFT's forces, with a negative curvature along its mode. DFT relaxations from its two sides gave the structures before and after it. Those could stop at 0.05 eV/Å, so either may be a shelf and no true minimum.", "top_above_the_reactants_eV": {"rev-vdW-DF2": 0.8, "r²SCAN+rVV10": 0.84, "optB88-vdW": 0.8, "RPBE": 0.84, "range": "0.04 eV, 5% of their mean size (0.04 eV without RPBE)"}, "reaction_energy_eV": {"rev-vdW-DF2": -0.62, "r²SCAN+rVV10": -0.72, "optB88-vdW": -0.63, "RPBE": -0.6, "range": "0.12 eV, 19% of their mean size (0.10 eV without RPBE)", "signs": "agree"}, "rates": {"about": "By transition-state theory, at kT/h over the highest in free energy of the top and the two sides, with no tunnelling, diffusion or count of equivalent paths. Where two fragments meet, a constant is per site, and is to be multiplied by both coverages. The adsorbate's atoms vibrate harmonically on a rigid slab, with imaginary modes and those under 50 cm⁻¹ raised to that, which understates the entropy of what is loosely bound.", "°C": [200, 300, 400], "forward": {"rev-vdW-DF2_zero_point_change_to_the_top_eV": -0.06, "rev-vdW-DF2_prefactor_over_the_top_at_300_°C_per_s": "7.2e+12", "log10_rate_constant_per_s": {"rev-vdW-DF2": [4.9, 6.3, 7.3], "r²SCAN+rVV10": [4.5, 6.0, 7.1], "optB88-vdW": [4.9, 6.3, 7.3], "RPBE": [4.5, 6.0, 7.1], "range": [0.4, 0.3, 0.2], "range_without_RPBE": [0.4, 0.3, 0.2]}}, "backward": {"rev-vdW-DF2_zero_point_change_to_the_top_eV": -0.02, "rev-vdW-DF2_prefactor_over_the_top_at_300_°C_per_s": "4.3e+12", "log10_rate_constant_per_s": {"rev-vdW-DF2": [-2.4, 0.3, 2.1], "r²SCAN+rVV10": [-3.8, -0.9, 1.2], "optB88-vdW": [-2.4, 0.2, 2.1], "RPBE": [-2.5, 0.2, 2.1], "range": [1.4, 1.2, 0.9], "range_without_RPBE": [1.4, 1.2, 0.9]}}}, "in_rev-vdW-DF2": {"apart": {"CH3NC*": "C to 4 Mo; N to 2 Mo", "CH3N*": "N to 3 Mo", "C*": "C to 4 Mo"}, "along_the_path": {"before": {"eV_against_the_top_on_the_structures_mesh": -0.79, "parting_C1–N2_Å": 1.41, "bonded": "C to 4 Mo; N to 2 Mo"}, "top": {"eV_against_the_top_on_the_structures_mesh": 0.0, "parting_C1–N2_Å": 1.98, "bonded": "C to 4 Mo; N to 2 Mo"}, "after": {"eV_against_the_top_on_the_structures_mesh": -1.13, "parting_C1–N2_Å": 3.13, "bonded": "C to 4 Mo; N to 2 Mo"}}, "at_the_top": {"bonds_to_the_slab_Å": {"C1–Mo(s)": [2.09, 2.09, 2.15, 2.31], "N2–Mo(s)": [2.03, 2.08]}, "own_bonds_Å": {"N2–C3": 1.46, "C3–H4": 1.1, "C3–H5": 1.1, "C3–H6": 1.1}, "bader_charge_e": -1.6, "bader_charges_e": {"C1": -0.96, "N2": -1.04, "C3": 0.34, "H4": 0.02, "H5": 0.02, "H6": 0.02}, "work_function_eV": {"clean": 4.45, "with_it": 4.21}, "d_band_centre_of_the_bonded_atoms_when_clean_eV": -0.19, "largest_move_of_a_slab_atom_Å": 0.15, "wavenumbers_cm-1": "461i 97 143 156 286 357 396 415 509 1025 1073 1086 1373 1409 1425 2900 2963 2983", "structure_Å": "C1 0.00 0.00 0.01; N2 -1.54 -0.36 1.20; C3 -1.17 0.19 2.49; H4 -0.25 -0.29 2.88; H5 -1.99 0.02 3.21; H6 -0.99 1.27 2.42; Mo(s) -1.26 0.62 -1.54; Mo(s) 0.82 -1.35 -1.45; Mo(s) 1.64 1.13 -0.65; Mo(s) -1.15 -2.00 0.06; Mo(s) -3.30 -0.14 0.09"}}, "run_times": ["a search for a fragment's poses with the learned potential PET-MAD (72 atoms): 398 s on 16 vCPUs (AMD EPYC).", "a search for a step's saddles with the learned potential PET-MAD (72 atoms): 287 s on 16 vCPUs (Intel Xeon).", "rev-vdW-DF2 search for a saddle and its ends in our DFT code, with the learned potential PET-MAD choosing the steps (72 atoms): 1,108 s on 16 vCPUs (Intel Xeon).", "rev-vdW-DF2 relaxation of a slab in our DFT code (66 atoms): 29 s on 16 vCPUs (AMD EPYC).", "rev-vdW-DF2 single point on a slab in our DFT code, with a search for lower electronic states, 3 runs (66 to 72 atoms): 16 to 347 s each on 16 vCPUs (AMD EPYC).", "r²SCAN+rVV10 single point on a slab in our DFT code, with a search for lower electronic states, 2 runs (66 to 72 atoms): 117 to 131 s each on 16 vCPUs (AMD EPYC).", "optB88-vdW single point on a slab in our DFT code, with a search for lower electronic states, 2 runs (66 to 72 atoms): 36 to 97 s each on 16 vCPUs (AMD EPYC, Intel Xeon).", "RPBE single point on a slab in our DFT code, with a search for lower electronic states, 2 runs (66 to 72 atoms): 34 to 56 s each on 16 vCPUs (AMD EPYC).", "searches for saddles and their ends with a learned potential, and not DFT (72 atoms): 30 s on one shared H100.", "rev-vdW-DF2 force constants of an adsorbate by finite differences in our DFT code (72 atoms): 563 s on 16 vCPUs (AMD EPYC)."]}